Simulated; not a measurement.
{"formula": "CoSn2O5", "space_group": "Cmcm", "property": "magnetic ground state among collinear orders", "method": {"name": "r²SCAN+U (U = 2.3 eV on Co)", "program": "dft", "known_error": "On oxides and halides with a U in our tests, it told rightly whether a magnet has a net moment or is an antiferromagnet in 158 of 184, missed measured ordered moments by 0.3 μB on average, and gave an order to 10 of 11 that really have none. Its competing phases and elements may have used one too. Put on one zero, their energies agreed within 0.13 meV per atom in nine of ten, but about one magnetic run in fifty ended in another state."}, "notes": ["The moments are spins alone, and a site's is that within a sphere whose radius is about 0.4 of its atom's shortest bond.", "A label such as O2 counts that element's sites, in the structure's order.", "The values with spin–orbit coupling rest on a further run, with no atom moved and the spins started along c. All the others leave it out.", "In our tests on oxides, the gap in r²SCAN with a U missed measured ones by 0.5 eV on average, and was about as often too wide as too narrow."], "caution": "Some of these results are doubtful; see the notes after them.", "structure": {"cell": {"a": 3.937, "b": 10.351, "c": 10.255}, "sites": [["Co", "4c", 0, 0.1862, 0.25], ["Sn", "8f", 0, 0.1363, 0.5668], ["O", "4c", 0, 0.777, 0.25], ["O", "8f", 0, 0.0515, 0.1137], ["O", "8f", 0, 0.3059, 0.0628]], "relaxed_in": "r²SCAN+U (U = 2.3 eV on Co)", "starting_structure": "a calculated one from the Open Quantum Materials Database"}, "values": {"magnetic_order": "antiferromagnetic", "kind_of_order_is_decided_in_this_method": true, "net_moment_μB_per_formula_unit": 0.0, "site_moments_μB": {"Co": [2.56, -2.56], "O2": [0.03, -0.03]}, "with_spin_orbit": {"sizes_of_spin_moments_μB": {"Co": 2.55}}, "without_it_on_the_same_k_points": {"sizes_of_spin_moments_μB": {"Co": 2.56}}, "list_of_orders": [{"order": "the ground state's order (spins opposed in all of the Co–Co pairs at 3.94 Å, half at 5.54 Å, half at 5.65 Å and all at 6.41 Å)", "energy_meV_per_magnetic_atom": -11.2}, {"order": "spins opposed in all of the Co–Co pairs at 3.94 Å, half at 5.54 Å, half at 5.65 Å and half at 6.41 Å", "energy_meV_per_magnetic_atom": -9.6}, {"order": "spins opposed in all of the Co–Co pairs at 3.94 Å, half at 5.54 Å, half at 5.65 Å and none at 6.41 Å", "energy_meV_per_magnetic_atom": -7.9}, {"order": "spins opposed in none of the Co–Co pairs at 3.94 Å, none at 5.54 Å, all at 5.65 Å and all at 6.41 Å", "energy_meV_per_magnetic_atom": -3.3}, {"order": "parallel spins", "energy_meV_per_magnetic_atom": 0}]}, "ground_state": {"method": "r²SCAN+U", "program": "dft", "energy_above_hull_meV_per_atom": 49}, "notes_on_the_results": {"notes": ["By their coarse meshes of k-points, the list's energies can be several meV off.", "Spins are opposed in all of the Co–Co pairs at 3.94 Å and in half at 5.54 Å. The spins form (110) layers 1.4 to 2.3 Å apart, two up and two down.", "This is the lowest state found from ten collinear starts. The list's distances and energies, per Co, are from rougher runs with fewer k-points, on the structure relaxed from parallel spins. With the full k-points, and relaxed only where that promised a gain, this state lies 11.1 meV per Co below parallel spins. Relaxing this order promised next to no gain, so its structure is the one to which the parallel start relaxed. The list leaves out further states, from −2.6 up.", "The electrons with a U may settle in several states, and this is the lowest that a search found in this cell."]}}